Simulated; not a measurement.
{"material": "amorphous Si₀.₇Ti₀.₃O₂ on 4H-SiC", "family": "amorphous insulators on GaN and silicon carbide", "design": {"channel": "4H-SiC", "host": "Si", "guest": "Ti", "share": 0.3, "nitrogen": 0}, "what": "one periodic stack of amorphous Si₀.₇Ti₀.₃O₂ and 4H-SiC(0001), with two interfaces", "formula": "Ti10C120H24O80Si144", "method": "Quenched from the melt with the learned potential PET-MAD, and partly relaxed in r²SCAN with the channel's inner planes held. The barriers use this stack's line-up, HSE06 edges for the channel, and dielectric-dependent PBE0 edges for the vibrating glass. The channel is two mirrored halves, whose backs are capped with hydrogen and face each other across a gap.", "check_against_measurements": {"summary": "Barriers for holes were compared with 18 photoemission values from three groups, mostly of simple oxides on GaN. A change of insulator within one group's values was 0.63 eV off, against 1.03 eV for predicting no change, but among the metal oxides alone it was hardly better than predicting no change. Barriers for electrons failed the same check (1.6 eV off, no better than no change), and oxynitrides, the interface's own dipole and the other properties are unchecked.", "properties": {"barrier for holes": {"bar": "missed, with an error in a change of 0.63 eV, where 0.5 was allowed and predicting no change gives 1.03", "least_change_taken_as_resolved": "0.65 eV"}}, "failed": {"barrier for electrons": "an error in a change of 1.63 eV, against a bar of 0.50 and 1.60 for predicting no change"}}, "known_limit": "Against 12 measured cases on GaN and SiC, ten of this method's conduction edges were within about 0.8 eV, as often high as low. MgO's was about 3 eV too low, and that of an oxide of Al and Ti 1.5 eV too high. So a change in the barrier for electrons between insulators was no better than predicting none.", "caveats": ["By our own rule, a cell is partly crystallised if its cations' strongest Bragg peak is over half a perfect crystal's. Glassy ones have 0.15 to 0.4 of it, and some lie between.", "The hybrid's gaps of these glasses can miss those of real films by about 2 eV either way. Silica's is 9.9 eV against a measured 8.9 (Afanas'ev and Stesmans, 2000), and MgO's barriers on GaN are 2.3 eV for holes and 0.1 for electrons, against a measured 1.2 and 2.8 (Supardan and colleagues, 2019)."], "against_photoemission": "This very pair wasn't compared. In the check's SiO₂ on 4H-SiC, the insulator's conduction edge over the channel's valence edge is 0.13 eV above one group's measured value, and the barrier for holes is 0.88 eV above one group's measured value. This design may miss by another amount.", "quench_ps": 13.8, "partly_crystallised": false, "strongest_bragg_peak_of_the_cations": 0.242, "barriers_ev": {"electrons": 1.586, "holes": 2.489}, "r2scan_gap_at_one_k_point_ev": 1.826, "largest_force_left_ev_angstrom": 0.1, "structure_from_learned_potential": {"lattice_angstrom": [[9.228, 5.328, 0.0], [-9.228, 5.328, 0.0], [0.0, 0.0, 45.15]], "sites_fractional": [["Si", 0.0063, 0.5115, 0.6085], ["Si", 0.1759, 0.8427, 0.6078], ["Si", 0.0043, 0.0119, 0.6085], ["Si", 0.1721, 0.3409, 0.6066], ["Si", 0.3371, 0.6688, 0.6067], ["Si", 0.3378, 0.1668, 0.607], ["Si", 0.5004, 0.5011, 0.6061], ["Si", 0.6705, 0.8378, 0.6065], ["Si", 0.5003, 0.9996, 0.6047], ["Si", 0.6762, 0.3361, 0.6085], ["Si", 0.8315, 0.6676, 0.6073], ["Si", 0.8378, 0.175, 0.6052], ["C", 0.1722, 0.6735, 0.5936], ["C", 0.3366, 0.0038, 0.591], ["C", 0.172, 0.1732, 0.5939], ["C", 0.3353, 0.5026, 0.5919], ["C", 0.5029, 0.8337, 0.5926], ["C", 0.5064, 0.3359, 0.5944], ["C", 0.6671, 0.6692, 0.5929], ["C", 0.8371, 0.0056, 0.5931], ["C", 0.6691, 0.1686, 0.5926], ["C", 0.8379, 0.5046, 0.5934], ["C", 0.0025, 0.8396, 0.5958], ["C", 0.0065, 0.3424, 0.5934], ["Si", 0.1675, 0.6679, 0.5516], ["Si", 0.3335, 0.0004, 0.5505], ["Si", 0.1675, 0.1677, 0.5515], ["Si", 0.3331, 0.5001, 0.5507], ["Si", 0.5001, 0.8329, 0.5509], ["Si", 0.5014, 0.3335, 0.5518], ["Si", 0.6665, 0.6669, 0.5511], ["Si", 0.834, 0.0007, 0.5512], ["Si", 0.6668, 0.1672, 0.551], ["Si", 0.8341, 0.5007, 0.5516], ["Si", 0.0005, 0.8347, 0.5523], ["Si", 0.0016, 0.3356, 0.5513], ["C", 0.1667, 0.5, 0.5374], ["C", 0.3333, 0.8333, 0.5374], ["C", 0.1667, 1.0, 0.5374], ["C", 0.3333, 0.3333, 0.5374], ["C", 0.5, 0.6667, 0.5374], ["C", 0.5, 0.1667, 0.5374], ["C", 0.6667, 0.5, 0.5374], ["C", 0.8333, 0.8333, 0.5374], ["C", 0.6667, 1.0, 0.5374], ["C", 0.8333, 0.3333, 0.5374], ["C", 0.0, 0.6667, 0.5374], ["C", 0.0, 0.1667, 0.5374], ["Si", 0.1667, 0.5, 0.4954], ["Si", 0.3333, 0.8333, 0.4954], ["Si", 0.1667, 1.0, 0.4954], ["Si", 0.3333, 0.3333, 0.4954], ["Si", 0.5, 0.6667, 0.4954], ["Si", 0.5, 0.1667, 0.4954], ["Si", 0.6667, 0.5, 0.4954], ["Si", 0.8333, 0.8333, 0.4954], ["Si", 0.6667, 1.0, 0.4954], ["Si", 0.8333, 0.3333, 0.4954], ["Si", 0.0, 0.6667, 0.4954], ["Si", 0.0, 0.1667, 0.4954], ["C", 0.1667, 0.6667, 0.4815], ["C", 0.3333, 0.0, 0.4815], ["C", 0.1667, 0.1667, 0.4815], ["C", 0.3333, 0.5, 0.4815], ["C", 0.5, 0.8333, 0.4815], ["C", 0.5, 0.3333, 0.4815], ["C", 0.6667, 0.6667, 0.4815], ["C", 0.8333, 0.0, 0.4815], ["C", 0.6667, 0.1667, 0.4815], ["C", 0.8333, 0.5, 0.4815], ["C", 0.0, 0.8333, 0.4815], ["C", 0.0, 0.3333, 0.4815], ["Si", 0.1667, 0.6667, 0.4397], ["Si", 0.3333, 0.0, 0.4397], ["Si", 0.1667, 0.1667, 0.4397], ["Si", 0.3333, 0.5, 0.4397], ["Si", 0.5, 0.8333, 0.4397], ["Si", 0.5, 0.3333, 0.4397], ["Si", 0.6667, 0.6667, 0.4397], ["Si", 0.8333, 0.0, 0.4397], ["Si", 0.6667, 0.1667, 0.4397], ["Si", 0.8333, 0.5, 0.4397], ["Si", 0.0, 0.8333, 0.4397], ["Si", 0.0, 0.3333, 0.4397], ["C", 1.0, 0.5, 0.4258], ["C", 0.1667, 0.8333, 0.4258], ["C", 0.0, 0.0, 0.4258], ["C", 0.1667, 0.3333, 0.4258], ["C", 0.3333, 0.6667, 0.4258], ["C", 0.3333, 0.1667, 0.4258], ["C", 0.5, 0.5, 0.4258], ["C", 0.6667, 0.8333, 0.4258], ["C", 0.5, 1.0, 0.4258], ["C", 0.6667, 0.3333, 0.4258], ["C", 0.8333, 0.6667, 0.4258], ["C", 0.8333, 0.1667, 0.4258], ["Si", 1.0, 0.5, 0.3839], ["Si", 0.1667, 0.8333, 0.3839], ["Si", 0.0, 0.0, 0.3839], ["Si", 0.1667, 0.3333, 0.3839], ["Si", 0.3333, 0.6667, 0.3839], ["Si", 0.3333, 0.1667, 0.3839], ["Si", 0.5, 0.5, 0.3839], ["Si", 0.6667, 0.8333, 0.3839], ["Si", 0.5, 1.0, 0.3839], ["Si", 0.6667, 0.3333, 0.3839], ["Si", 0.8333, 0.6667, 0.3839], ["Si", 0.8333, 0.1667, 0.3839], ["C", 0.1667, 0.6667, 0.3699], ["C", 0.3333, 0.0, 0.3699], ["C", 0.1667, 0.1667, 0.3699], ["C", 0.3333, 0.5, 0.3699], ["C", 0.5, 0.8333, 0.3699], ["C", 0.5, 0.3333, 0.3699], ["C", 0.6667, 0.6667, 0.3699], ["C", 0.8333, 0.0, 0.3699], ["C", 0.6667, 0.1667, 0.3699], ["C", 0.8333, 0.5, 0.3699], ["C", 0.0, 0.8333, 0.3699], ["C", 0.0, 0.3333, 0.3699], ["H", 0.1667, 0.6667, 0.3462], ["H", 0.3333, 0.0, 0.3462], ["H", 0.1667, 0.1667, 0.3462], ["H", 0.3333, 0.5, 0.3462], ["H", 0.5, 0.8333, 0.3462], ["H", 0.5, 0.3333, 0.3462], ["H", 0.6667, 0.6667, 0.3462], ["H", 0.8333, 0.0, 0.3462], ["H", 0.6667, 0.1667, 0.3462], ["H", 0.8333, 0.5, 0.3462], ["H", 0.0, 0.8333, 0.3462], ["H", 0.0, 0.3333, 0.3462], ["Si", 0.9915, 0.495, 0.0006], ["Si", 0.1631, 0.8348, 0.0072], ["Si", 0.9934, 0.9997, 0.9991], ["Si", 0.1576, 0.3324, 0.0004], ["Si", 0.329, 0.6673, 0.002], ["Si", 0.331, 0.1675, 0.9971], ["Si", 0.4928, 0.5024, 0.9988], ["Si", 0.6568, 0.8315, 0.9996], ["Si", 0.4968, 0.0021, 0.9989], ["Si", 0.6593, 0.3301, 0.9983], ["Si", 0.8259, 0.6674, 0.999], ["Si", 0.8266, 0.1663, 0.0027], ["C", 0.16, 0.6651, 0.0136], ["C", 0.3297, 0.0016, 0.0138], ["C", 0.1628, 0.1656, 0.0121], ["C", 0.3267, 0.4982, 0.0143], ["C", 0.4949, 0.8352, 0.0146], ["C", 0.4949, 0.3352, 0.0123], ["C", 0.6609, 0.6666, 0.0136], ["C", 0.8265, 0.9967, 0.0136], ["C", 0.6606, 0.167, 0.0147], ["C", 0.8269, 0.5002, 0.0124], ["C", 0.9949, 0.833, 0.0137], ["C", 0.995, 0.3333, 0.0162], ["Si", 0.1656, 0.6658, 0.0566], ["Si", 0.3335, 0.0012, 0.0562], ["Si", 0.1664, 0.1668, 0.0549], ["Si", 0.3327, 0.4992, 0.0559], ["Si", 0.5002, 0.8343, 0.0559], ["Si", 0.4991, 0.334, 0.0548], ["Si", 0.6653, 0.6661, 0.0555], ["Si", 0.8319, 0.9991, 0.0556], ["Si", 0.6655, 0.1669, 0.0559], ["Si", 0.8312, 0.4992, 0.0551], ["Si", 0.9988, 0.8335, 0.0564], ["Si", 0.9992, 0.3333, 0.0567], ["C", 0.1667, 0.5, 0.0696], ["C", 0.3333, 0.8333, 0.0696], ["C", 0.1667, 1.0, 0.0696], ["C", 0.3333, 0.3333, 0.0696], ["C", 0.5, 0.6667, 0.0696], ["C", 0.5, 0.1667, 0.0696], ["C", 0.6667, 0.5, 0.0696], ["C", 0.8333, 0.8333, 0.0696], ["C", 0.6667, 1.0, 0.0696], ["C", 0.8333, 0.3333, 0.0696], ["C", 0.0, 0.6667, 0.0696], ["C", 0.0, 0.1667, 0.0696], ["Si", 0.1667, 0.5, 0.1115], ["Si", 0.3333, 0.8333, 0.1115], ["Si", 0.1667, 1.0, 0.1115], ["Si", 0.3333, 0.3333, 0.1115], ["Si", 0.5, 0.6667, 0.1115], ["Si", 0.5, 0.1667, 0.1115], ["Si", 0.6667, 0.5, 0.1115], ["Si", 0.8333, 0.8333, 0.1115], ["Si", 0.6667, 1.0, 0.1115], ["Si", 0.8333, 0.3333, 0.1115], ["Si", 0.0, 0.6667, 0.1115], ["Si", 0.0, 0.1667, 0.1115], ["C", 0.1667, 0.6667, 0.1255], ["C", 0.3333, 0.0, 0.1255], ["C", 0.1667, 0.1667, 0.1255], ["C", 0.3333, 0.5, 0.1255], ["C", 0.5, 0.8333, 0.1255], ["C", 0.5, 0.3333, 0.1255], ["C", 0.6667, 0.6667, 0.1255], ["C", 0.8333, 0.0, 0.1255], ["C", 0.6667, 0.1667, 0.1255], ["C", 0.8333, 0.5, 0.1255], ["C", 0.0, 0.8333, 0.1255], ["C", 0.0, 0.3333, 0.1255], ["Si", 0.1667, 0.6667, 0.1673], ["Si", 0.3333, 0.0, 0.1673], ["Si", 0.1667, 0.1667, 0.1673], ["Si", 0.3333, 0.5, 0.1673], ["Si", 0.5, 0.8333, 0.1673], ["Si", 0.5, 0.3333, 0.1673], ["Si", 0.6667, 0.6667, 0.1673], ["Si", 0.8333, 0.0, 0.1673], ["Si", 0.6667, 0.1667, 0.1673], ["Si", 0.8333, 0.5, 0.1673], ["Si", 0.0, 0.8333, 0.1673], ["Si", 0.0, 0.3333, 0.1673], ["C", 1.0, 0.5, 0.1811], ["C", 0.1667, 0.8333, 0.1811], ["C", 0.0, 0.0, 0.1811], ["C", 0.1667, 0.3333, 0.1811], ["C", 0.3333, 0.6667, 0.1811], ["C", 0.3333, 0.1667, 0.1811], ["C", 0.5, 0.5, 0.1811], ["C", 0.6667, 0.8333, 0.1811], ["C", 0.5, 1.0, 0.1811], ["C", 0.6667, 0.3333, 0.1811], ["C", 0.8333, 0.6667, 0.1811], ["C", 0.8333, 0.1667, 0.1811], ["Si", 1.0, 0.5, 0.2231], ["Si", 0.1667, 0.8333, 0.2231], ["Si", 0.0, 0.0, 0.2231], ["Si", 0.1667, 0.3333, 0.2231], ["Si", 0.3333, 0.6667, 0.2231], ["Si", 0.3333, 0.1667, 0.2231], ["Si", 0.5, 0.5, 0.2231], ["Si", 0.6667, 0.8333, 0.2231], ["Si", 0.5, 1.0, 0.2231], ["Si", 0.6667, 0.3333, 0.2231], ["Si", 0.8333, 0.6667, 0.2231], ["Si", 0.8333, 0.1667, 0.2231], ["C", 0.1667, 0.6667, 0.237], ["C", 0.3333, 0.0, 0.237], ["C", 0.1667, 0.1667, 0.237], ["C", 0.3333, 0.5, 0.237], ["C", 0.5, 0.8333, 0.237], ["C", 0.5, 0.3333, 0.237], ["C", 0.6667, 0.6667, 0.237], ["C", 0.8333, 0.0, 0.237], ["C", 0.6667, 0.1667, 0.237], ["C", 0.8333, 0.5, 0.237], ["C", 0.0, 0.8333, 0.237], ["C", 0.0, 0.3333, 0.237], ["H", 0.1667, 0.6667, 0.2607], ["H", 0.3333, 0.0, 0.2607], ["H", 0.1667, 0.1667, 0.2607], ["H", 0.3333, 0.5, 0.2607], ["H", 0.5, 0.8333, 0.2607], ["H", 0.5, 0.3333, 0.2607], ["H", 0.6667, 0.6667, 0.2607], ["H", 0.8333, 0.0, 0.2607], ["H", 0.6667, 0.1667, 0.2607], ["H", 0.8333, 0.5, 0.2607], ["H", 0.0, 0.8333, 0.2607], ["H", 0.0, 0.3333, 0.2607], ["O", 0.843, 0.8301, 0.6848], ["O", 0.4971, 0.2821, 0.9048], ["Si", 0.9095, 0.5475, 0.8104], ["O", 0.4839, 0.5303, 0.9626], ["O", 0.5348, 0.6119, 0.8001], ["Si", 0.1481, 0.9725, 0.7668], ["O", 0.1279, 0.3278, 0.9646], ["Si", 0.4641, 0.2207, 0.7619], ["O", 0.578, 0.8569, 0.7698], ["O", 0.5175, 0.39, 0.8329], ["O", 0.789, 0.377, 0.8128], ["O", 0.1545, 0.6377, 0.6978], ["O", 0.4429, 0.2023, 0.7268], ["O", 0.7058, 0.3328, 0.6437], ["Si", 0.3422, 0.5067, 0.6577], ["O", 0.9909, 0.4735, 0.9648], ["O", 0.675, 0.8421, 0.6424], ["O", 0.9042, 0.6083, 0.6909], ["O", 0.7963, 0.0528, 0.6822], ["O", 0.4272, 0.9241, 0.8587], ["Si", 0.1467, 0.3147, 0.7972], ["O", 0.4644, 0.5232, 0.8783], ["Ti", 0.5073, 0.1767, 0.9375], ["O", 0.021, 0.5379, 0.6441], ["O", 0.2064, 0.4059, 0.9025], ["O", 0.2812, 0.043, 0.8341], ["Si", 0.3432, 0.5558, 0.8904], ["O", 0.3108, 0.899, 0.91], ["Si", 0.6838, 0.2131, 0.8012], ["Si", 0.4785, 0.4392, 0.802], ["O", 0.0998, 0.9344, 0.8791], ["Ti", 0.8362, 0.9377, 0.8791], ["O", 0.0734, 0.6722, 0.8892], ["O", 0.0124, 0.4032, 0.8672], ["O", 0.8045, 0.6502, 0.6425], ["Si", 0.0071, 0.1438, 0.7401], ["O", 0.7838, 0.8058, 0.7814], ["O", 0.3193, 0.9559, 0.693], ["O", 0.8371, 0.8438, 0.9136], ["O", 0.8845, 0.8941, 0.8401], ["O", 0.3476, 0.1633, 0.9617], ["Si", 0.0387, 0.303, 0.8906], ["Si", 0.1023, 0.5787, 0.865], ["O", 0.153, 0.8486, 0.7467], ["O", 0.4936, 0.0167, 0.9639], ["O", 0.5984, 0.1898, 0.769], ["Ti", 0.7289, 0.2193, 0.6737], ["O", 0.0846, 0.181, 0.8206], ["Si", 0.1433, 0.8406, 0.9011], ["Si", 0.5356, 0.622, 0.7077], ["O", 0.4723, 0.4926, 0.642], ["O", 0.2062, 0.8677, 0.6431], ["Si", 0.4814, 0.0867, 0.7108], ["O", 0.0091, 0.0562, 0.6444], ["Si", 0.8837, 0.813, 0.809], ["Ti", 0.2565, 0.788, 0.7259], ["O", 0.8354, 0.645, 0.8166], ["Ti", 0.193, 0.6475, 0.7907], ["O", 0.5841, 0.7874, 0.697], ["Si", 0.9785, 0.3221, 0.9527], ["Si", 0.7999, 0.6622, 0.6781], ["Si", 0.3584, 0.0126, 0.658], ["O", 0.3116, 0.0979, 0.7763], ["Ti", 0.1396, 0.0731, 0.8473], ["O", 0.6405, 0.5691, 0.693], ["O", 0.3117, 0.354, 0.7932], ["O", 0.9798, 0.1359, 0.8805], ["O", 0.0648, 0.8278, 0.9331], ["O", 0.0731, 0.04, 0.7467], ["O", 0.3326, 0.1412, 0.6426], ["O", 0.5544, 0.6276, 0.743], ["O", 0.0604, 0.2031, 0.7058], ["O", 0.9759, 0.9778, 0.9635], ["Si", 0.9226, 0.835, 0.942], ["O", 0.8289, 0.6921, 0.9633], ["O", 0.6256, 0.8114, 0.9633], ["O", 0.164, 0.473, 0.8053], ["O", 0.6477, 0.3164, 0.9623], ["O", 0.9123, 0.3638, 0.6875], ["O", 0.2749, 0.6261, 0.8681], ["O", 0.5475, 0.1219, 0.8225], ["O", 0.0667, 0.27, 0.7648], ["O", 0.6655, 0.9158, 0.8817], ["O", 0.8318, 0.0523, 0.74], ["O", 0.5226, 0.1581, 0.6768], ["O", 0.3126, 0.8368, 0.8068], ["O", 0.1842, 0.3598, 0.6455], ["Si", 0.6117, 0.7268, 0.7732], ["Ti", 0.6669, 0.04, 0.754], ["O", 0.3732, 0.5199, 0.693], ["O", 0.0032, 0.5909, 0.7802], ["O", 0.2609, 0.2323, 0.8679], ["O", 0.664, 0.1518, 0.7147], ["O", 0.4512, 0.9514, 0.7346], ["Si", 0.726, 0.881, 0.6766], ["Si", 0.4757, 0.6723, 0.9505], ["Si", 0.3887, 0.9776, 0.8285], ["O", 0.8548, 0.2016, 0.6411], ["O", 0.8398, 0.1811, 0.9671], ["O", 0.9435, 0.297, 0.9187], ["O", 0.0514, 0.9033, 0.7969], ["O", 0.3385, 0.6448, 0.643], ["O", 0.5888, 0.0978, 0.9106], ["Si", 0.0044, 0.541, 0.6803], ["O", 0.7655, 0.1306, 0.7897], ["O", 0.2687, 0.6718, 0.7542], ["O", 0.0495, 0.6099, 0.8335], ["Ti", 0.4505, 0.348, 0.8716], ["Ti", 0.99, 0.1822, 0.6689], ["Ti", 0.4902, 0.9264, 0.8951], ["O", 0.3357, 0.6684, 0.9662], ["O", 0.4382, 0.6843, 0.9159], ["O", 0.5398, 0.3834, 0.7748], ["O", 0.4826, 0.985, 0.6404]]}, "structure_after_r2scan": {"lattice_angstrom": [[9.228, 5.328, 0.0], [-9.228, 5.328, 0.0], [0.0, 0.0, 45.15]], "sites_fractional": [["Si", 0.0065, 0.5081, 0.6082], ["Si", 0.1746, 0.8392, 0.6078], ["Si", 0.0045, 0.0078, 0.608], ["Si", 0.1721, 0.3376, 0.6066], ["Si", 0.3375, 0.6659, 0.6069], ["Si", 0.3394, 0.1638, 0.6075], ["Si", 0.5009, 0.4984, 0.606], ["Si", 0.6711, 0.8349, 0.6065], ["Si", 0.4993, 0.9949, 0.6046], ["Si", 0.6767, 0.3329, 0.6088], ["Si", 0.8319, 0.6642, 0.6071], ["Si", 0.838, 0.1715, 0.6054], ["C", 0.1725, 0.6709, 0.5937], ["C", 0.3361, 0.0009, 0.591], ["C", 0.1732, 0.1705, 0.5941], ["C", 0.3354, 0.4999, 0.5919], ["C", 0.5036, 0.8306, 0.5925], ["C", 0.5067, 0.3333, 0.5946], ["C", 0.6678, 0.6667, 0.593], ["C", 0.8374, 0.0029, 0.5931], ["C", 0.6685, 0.1651, 0.5928], ["C", 0.8381, 0.5015, 0.5934], ["C", 0.0019, 0.8361, 0.5955], ["C", 0.0063, 0.3394, 0.5935], ["Si", 0.1678, 0.6676, 0.5517], ["Si", 0.3335, 0.0001, 0.5506], ["Si", 0.1679, 0.1674, 0.5516], ["Si", 0.3331, 0.4997, 0.5507], ["Si", 0.5002, 0.8322, 0.551], ["Si", 0.5016, 0.3329, 0.5519], ["Si", 0.6665, 0.6664, 0.5512], ["Si", 0.8339, 0.0002, 0.5512], ["Si", 0.6667, 0.1665, 0.5512], ["Si", 0.834, 0.5, 0.5516], ["Si", 0.0003, 0.834, 0.5522], ["Si", 0.0016, 0.3351, 0.5514], ["C", 0.1667, 0.5, 0.5374], ["C", 0.3333, 0.8333, 0.5374], ["C", 0.1667, 1.0, 0.5374], ["C", 0.3333, 0.3333, 0.5374], ["C", 0.5, 0.6667, 0.5374], ["C", 0.5, 0.1667, 0.5374], ["C", 0.6667, 0.5, 0.5374], ["C", 0.8333, 0.8333, 0.5374], ["C", 0.6667, 1.0, 0.5374], ["C", 0.8333, 0.3333, 0.5374], ["C", 0.0, 0.6667, 0.5374], ["C", 0.0, 0.1667, 0.5374], ["Si", 0.1667, 0.5, 0.4954], ["Si", 0.3333, 0.8333, 0.4954], ["Si", 0.1667, 1.0, 0.4954], ["Si", 0.3333, 0.3333, 0.4954], ["Si", 0.5, 0.6667, 0.4954], ["Si", 0.5, 0.1667, 0.4954], ["Si", 0.6667, 0.5, 0.4954], ["Si", 0.8333, 0.8333, 0.4954], ["Si", 0.6667, 1.0, 0.4954], ["Si", 0.8333, 0.3333, 0.4954], ["Si", 0.0, 0.6667, 0.4954], ["Si", 0.0, 0.1667, 0.4954], ["C", 0.1667, 0.6667, 0.4815], ["C", 0.3333, 0.0, 0.4815], ["C", 0.1667, 0.1667, 0.4815], ["C", 0.3333, 0.5, 0.4815], ["C", 0.5, 0.8333, 0.4815], ["C", 0.5, 0.3333, 0.4815], ["C", 0.6667, 0.6667, 0.4815], ["C", 0.8333, 0.0, 0.4815], ["C", 0.6667, 0.1667, 0.4815], ["C", 0.8333, 0.5, 0.4815], ["C", 0.0, 0.8333, 0.4815], ["C", 0.0, 0.3333, 0.4815], ["Si", 0.1667, 0.6667, 0.4397], ["Si", 0.3333, 0.0, 0.4397], ["Si", 0.1667, 0.1667, 0.4397], ["Si", 0.3333, 0.5, 0.4397], ["Si", 0.5, 0.8333, 0.4397], ["Si", 0.5, 0.3333, 0.4397], ["Si", 0.6667, 0.6667, 0.4397], ["Si", 0.8333, 0.0, 0.4397], ["Si", 0.6667, 0.1667, 0.4397], ["Si", 0.8333, 0.5, 0.4397], ["Si", 0.0, 0.8333, 0.4397], ["Si", 0.0, 0.3333, 0.4397], ["C", 1.0, 0.5, 0.4258], ["C", 0.1667, 0.8333, 0.4258], ["C", 0.0, 0.0, 0.4258], ["C", 0.1667, 0.3333, 0.4258], ["C", 0.3333, 0.6667, 0.4258], ["C", 0.3333, 0.1667, 0.4258], ["C", 0.5, 0.5, 0.4258], ["C", 0.6667, 0.8333, 0.4258], ["C", 0.5, 1.0, 0.4258], ["C", 0.6667, 0.3333, 0.4258], ["C", 0.8333, 0.6667, 0.4258], ["C", 0.8333, 0.1667, 0.4258], ["Si", 1.0, 0.5, 0.3839], ["Si", 0.1667, 0.8333, 0.3839], ["Si", 0.0, 0.0, 0.3839], ["Si", 0.1667, 0.3333, 0.3839], ["Si", 0.3333, 0.6667, 0.3839], ["Si", 0.3333, 0.1667, 0.3839], ["Si", 0.5, 0.5, 0.3839], ["Si", 0.6667, 0.8333, 0.3839], ["Si", 0.5, 1.0, 0.3839], ["Si", 0.6667, 0.3333, 0.3839], ["Si", 0.8333, 0.6667, 0.3839], ["Si", 0.8333, 0.1667, 0.3839], ["C", 0.1667, 0.6667, 0.3699], ["C", 0.3333, 0.0, 0.3699], ["C", 0.1667, 0.1667, 0.3699], ["C", 0.3333, 0.5, 0.3699], ["C", 0.5, 0.8333, 0.3699], ["C", 0.5, 0.3333, 0.3699], ["C", 0.6667, 0.6667, 0.3699], ["C", 0.8333, 0.0, 0.3699], ["C", 0.6667, 0.1667, 0.3699], ["C", 0.8333, 0.5, 0.3699], ["C", 0.0, 0.8333, 0.3699], ["C", 0.0, 0.3333, 0.3699], ["H", 0.1667, 0.6667, 0.3462], ["H", 0.3333, 0.0, 0.3462], ["H", 0.1667, 0.1667, 0.3462], ["H", 0.3333, 0.5, 0.3462], ["H", 0.5, 0.8333, 0.3462], ["H", 0.5, 0.3333, 0.3462], ["H", 0.6667, 0.6667, 0.3462], ["H", 0.8333, 0.0, 0.3462], ["H", 0.6667, 0.1667, 0.3462], ["H", 0.8333, 0.5, 0.3462], ["H", 0.0, 0.8333, 0.3462], ["H", 0.0, 0.3333, 0.3462], ["Si", 0.9926, 0.4931, 0.0003], ["Si", 0.1643, 0.8331, 0.0066], ["Si", 0.9949, 0.9965, 0.9985], ["Si", 0.1594, 0.3308, 0.0004], ["Si", 0.3305, 0.6651, 0.0014], ["Si", 0.3328, 0.1659, 0.997], ["Si", 0.4941, 0.4989, 0.9994], ["Si", 0.6573, 0.8281, 0.9991], ["Si", 0.4986, 0.0005, 0.9989], ["Si", 0.6619, 0.3292, 0.9988], ["Si", 0.8274, 0.6649, 0.9992], ["Si", 0.828, 0.1643, 0.0022], ["C", 0.1614, 0.6635, 0.0132], ["C", 0.3307, 0.9997, 0.0137], ["C", 0.1637, 0.1636, 0.0118], ["C", 0.3277, 0.4965, 0.0144], ["C", 0.4961, 0.8333, 0.0143], ["C", 0.4964, 0.3328, 0.0127], ["C", 0.6624, 0.6646, 0.0137], ["C", 0.8277, 0.9945, 0.0129], ["C", 0.6627, 0.1654, 0.0147], ["C", 0.8288, 0.4989, 0.0127], ["C", 0.9961, 0.8312, 0.0139], ["C", 0.9959, 0.3313, 0.016], ["Si", 0.1658, 0.6656, 0.0564], ["Si", 0.3335, 0.0007, 0.056], ["Si", 0.1664, 0.1663, 0.0547], ["Si", 0.3327, 0.4989, 0.0558], ["Si", 0.5003, 0.834, 0.0557], ["Si", 0.4992, 0.3335, 0.0549], ["Si", 0.6655, 0.6658, 0.0554], ["Si", 0.832, 0.9986, 0.0553], ["Si", 0.6659, 0.1665, 0.0558], ["Si", 0.8316, 0.499, 0.0551], ["Si", 0.9991, 0.8332, 0.0563], ["Si", 0.9991, 0.3329, 0.0565], ["C", 0.1667, 0.5, 0.0696], ["C", 0.3333, 0.8333, 0.0696], ["C", 0.1667, 1.0, 0.0696], ["C", 0.3333, 0.3333, 0.0696], ["C", 0.5, 0.6667, 0.0696], ["C", 0.5, 0.1667, 0.0696], ["C", 0.6667, 0.5, 0.0696], ["C", 0.8333, 0.8333, 0.0696], ["C", 0.6667, 1.0, 0.0696], ["C", 0.8333, 0.3333, 0.0696], ["C", 0.0, 0.6667, 0.0696], ["C", 0.0, 0.1667, 0.0696], ["Si", 0.1667, 0.5, 0.1115], ["Si", 0.3333, 0.8333, 0.1115], ["Si", 0.1667, 1.0, 0.1115], ["Si", 0.3333, 0.3333, 0.1115], ["Si", 0.5, 0.6667, 0.1115], ["Si", 0.5, 0.1667, 0.1115], ["Si", 0.6667, 0.5, 0.1115], ["Si", 0.8333, 0.8333, 0.1115], ["Si", 0.6667, 1.0, 0.1115], ["Si", 0.8333, 0.3333, 0.1115], ["Si", 0.0, 0.6667, 0.1115], ["Si", 0.0, 0.1667, 0.1115], ["C", 0.1667, 0.6667, 0.1255], ["C", 0.3333, 0.0, 0.1255], ["C", 0.1667, 0.1667, 0.1255], ["C", 0.3333, 0.5, 0.1255], ["C", 0.5, 0.8333, 0.1255], ["C", 0.5, 0.3333, 0.1255], ["C", 0.6667, 0.6667, 0.1255], ["C", 0.8333, 0.0, 0.1255], ["C", 0.6667, 0.1667, 0.1255], ["C", 0.8333, 0.5, 0.1255], ["C", 0.0, 0.8333, 0.1255], ["C", 0.0, 0.3333, 0.1255], ["Si", 0.1667, 0.6667, 0.1673], ["Si", 0.3333, 0.0, 0.1673], ["Si", 0.1667, 0.1667, 0.1673], ["Si", 0.3333, 0.5, 0.1673], ["Si", 0.5, 0.8333, 0.1673], ["Si", 0.5, 0.3333, 0.1673], ["Si", 0.6667, 0.6667, 0.1673], ["Si", 0.8333, 0.0, 0.1673], ["Si", 0.6667, 0.1667, 0.1673], ["Si", 0.8333, 0.5, 0.1673], ["Si", 0.0, 0.8333, 0.1673], ["Si", 0.0, 0.3333, 0.1673], ["C", 1.0, 0.5, 0.1811], ["C", 0.1667, 0.8333, 0.1811], ["C", 0.0, 0.0, 0.1811], ["C", 0.1667, 0.3333, 0.1811], ["C", 0.3333, 0.6667, 0.1811], ["C", 0.3333, 0.1667, 0.1811], ["C", 0.5, 0.5, 0.1811], ["C", 0.6667, 0.8333, 0.1811], ["C", 0.5, 1.0, 0.1811], ["C", 0.6667, 0.3333, 0.1811], ["C", 0.8333, 0.6667, 0.1811], ["C", 0.8333, 0.1667, 0.1811], ["Si", 1.0, 0.5, 0.2231], ["Si", 0.1667, 0.8333, 0.2231], ["Si", 0.0, 0.0, 0.2231], ["Si", 0.1667, 0.3333, 0.2231], ["Si", 0.3333, 0.6667, 0.2231], ["Si", 0.3333, 0.1667, 0.2231], ["Si", 0.5, 0.5, 0.2231], ["Si", 0.6667, 0.8333, 0.2231], ["Si", 0.5, 1.0, 0.2231], ["Si", 0.6667, 0.3333, 0.2231], ["Si", 0.8333, 0.6667, 0.2231], ["Si", 0.8333, 0.1667, 0.2231], ["C", 0.1667, 0.6667, 0.237], ["C", 0.3333, 0.0, 0.237], ["C", 0.1667, 0.1667, 0.237], ["C", 0.3333, 0.5, 0.237], ["C", 0.5, 0.8333, 0.237], ["C", 0.5, 0.3333, 0.237], ["C", 0.6667, 0.6667, 0.237], ["C", 0.8333, 0.0, 0.237], ["C", 0.6667, 0.1667, 0.237], ["C", 0.8333, 0.5, 0.237], ["C", 0.0, 0.8333, 0.237], ["C", 0.0, 0.3333, 0.237], ["H", 0.1667, 0.6667, 0.2607], ["H", 0.3333, 0.0, 0.2607], ["H", 0.1667, 0.1667, 0.2607], ["H", 0.3333, 0.5, 0.2607], ["H", 0.5, 0.8333, 0.2607], ["H", 0.5, 0.3333, 0.2607], ["H", 0.6667, 0.6667, 0.2607], ["H", 0.8333, 0.0, 0.2607], ["H", 0.6667, 0.1667, 0.2607], ["H", 0.8333, 0.5, 0.2607], ["H", 0.0, 0.8333, 0.2607], ["H", 0.0, 0.3333, 0.2607], ["O", 0.8478, 0.8239, 0.6844], ["O", 0.5137, 0.2897, 0.9066], ["Si", 0.9142, 0.5228, 0.81], ["O", 0.4845, 0.52, 0.9632], ["O", 0.5395, 0.5937, 0.8], ["Si", 0.1466, 0.945, 0.7666], ["O", 0.1319, 0.3273, 0.9646], ["Si", 0.4618, 0.2003, 0.7624], ["O", 0.5871, 0.8435, 0.7702], ["O", 0.5499, 0.3817, 0.8336], ["O", 0.7917, 0.3529, 0.8129], ["O", 0.1609, 0.626, 0.6969], ["O", 0.4486, 0.1837, 0.7273], ["O", 0.7075, 0.3254, 0.644], ["Si", 0.3437, 0.5022, 0.6578], ["O", 0.9915, 0.4702, 0.9645], ["O", 0.6767, 0.8373, 0.6425], ["O", 0.911, 0.604, 0.6907], ["O", 0.8001, 0.0462, 0.6823], ["O", 0.4186, 0.8927, 0.8607], ["Si", 0.1528, 0.2814, 0.799], ["O", 0.4702, 0.5104, 0.875], ["Ti", 0.5146, 0.1792, 0.9386], ["O", 0.0216, 0.531, 0.644], ["O", 0.2156, 0.382, 0.9013], ["O", 0.3005, 0.0211, 0.8309], ["Si", 0.3482, 0.5356, 0.8894], ["O", 0.3108, 0.8596, 0.9126], ["Si", 0.6896, 0.1884, 0.8013], ["Si", 0.4915, 0.4237, 0.8041], ["O", 0.1213, 0.9106, 0.8777], ["Ti", 0.8372, 0.9213, 0.8786], ["O", 0.0717, 0.6427, 0.8897], ["O", 0.0174, 0.3773, 0.8661], ["O", 0.8073, 0.6436, 0.6424], ["Si", 0.0164, 0.1134, 0.7392], ["O", 0.7888, 0.7859, 0.7817], ["O", 0.3221, 0.9449, 0.6931], ["O", 0.8458, 0.83, 0.9127], ["O", 0.8802, 0.8632, 0.841], ["O", 0.3523, 0.1622, 0.9617], ["Si", 0.0452, 0.2836, 0.8908], ["Si", 0.1036, 0.5533, 0.8648], ["O", 0.1646, 0.8225, 0.7489], ["O", 0.4997, 0.0168, 0.9639], ["O", 0.5876, 0.161, 0.7716], ["Ti", 0.7354, 0.2139, 0.6738], ["O", 0.0817, 0.1442, 0.8217], ["Si", 0.1483, 0.8117, 0.9017], ["Si", 0.5404, 0.6126, 0.7077], ["O", 0.4729, 0.4887, 0.6418], ["O", 0.201, 0.8637, 0.6433], ["Si", 0.4873, 0.0699, 0.7108], ["O", 0.0109, 0.0483, 0.6441], ["Si", 0.886, 0.7894, 0.8095], ["Ti", 0.2661, 0.7671, 0.7262], ["O", 0.8407, 0.6211, 0.8156], ["Ti", 0.1972, 0.6168, 0.7897], ["O", 0.5895, 0.7788, 0.6973], ["Si", 0.9829, 0.3207, 0.9525], ["Si", 0.8052, 0.6563, 0.6778], ["Si", 0.3566, 0.0027, 0.6583], ["O", 0.3034, 0.0829, 0.7751], ["Ti", 0.1608, 0.0479, 0.8463], ["O", 0.6458, 0.5613, 0.6925], ["O", 0.3205, 0.3311, 0.8036], ["O", 0.9847, 0.1155, 0.8823], ["O", 0.0691, 0.8119, 0.9329], ["O", 0.0623, 0.9917, 0.7436], ["O", 0.3396, 0.1377, 0.6431], ["O", 0.5596, 0.6143, 0.7429], ["O", 0.0674, 0.1806, 0.7052], ["O", 0.9827, 0.9699, 0.9627], ["Si", 0.93, 0.8253, 0.9417], ["O", 0.8329, 0.6859, 0.9635], ["O", 0.6248, 0.8023, 0.9628], ["O", 0.158, 0.4374, 0.8034], ["O", 0.6552, 0.3188, 0.9628], ["O", 0.9179, 0.3581, 0.6881], ["O", 0.2757, 0.6019, 0.8675], ["O", 0.5673, 0.0796, 0.824], ["O", 0.0953, 0.2333, 0.7649], ["O", 0.6688, 0.9045, 0.8828], ["O", 0.8412, 0.0326, 0.7391], ["O", 0.5294, 0.1426, 0.6771], ["O", 0.3228, 0.804, 0.8069], ["O", 0.1846, 0.3545, 0.6458], ["Si", 0.6172, 0.7109, 0.7734], ["Ti", 0.6782, 0.0249, 0.7526], ["O", 0.3771, 0.5133, 0.693], ["O", 0.0082, 0.5644, 0.7799], ["O", 0.2813, 0.2087, 0.8665], ["O", 0.6714, 0.1407, 0.7159], ["O", 0.459, 0.9295, 0.7328], ["Si", 0.73, 0.8745, 0.6766], ["Si", 0.4764, 0.6598, 0.9504], ["Si", 0.4005, 0.9448, 0.8285], ["O", 0.8554, 0.1934, 0.6413], ["O", 0.8435, 0.1795, 0.9666], ["O", 0.9553, 0.2946, 0.9183], ["O", 0.0546, 0.8812, 0.7975], ["O", 0.3394, 0.6398, 0.6431], ["O", 0.5808, 0.091, 0.9097], ["Si", 0.0081, 0.5336, 0.6801], ["O", 0.7829, 0.1249, 0.7864], ["O", 0.2765, 0.6453, 0.7533], ["O", 0.0527, 0.5851, 0.8333], ["Ti", 0.4678, 0.3389, 0.8712], ["Ti", 0.9965, 0.1737, 0.6688], ["Ti", 0.4937, 0.9142, 0.8967], ["O", 0.3388, 0.6624, 0.9656], ["O", 0.4414, 0.66, 0.9155], ["O", 0.5334, 0.3638, 0.7745], ["O", 0.4746, 0.9702, 0.6399]]}, "definitions": "The barrier for holes is the channel's valence edge less the insulator's, and that for electrons is the insulator's conduction edge less the channel's. By our own rule, the glass's valence edge passes over one filled level for every 20 anions, which in oxides usually puts it 0.2 to 0.7 eV under the highest, and with nitrogen can put it further. Its conduction edge passes over up to as many empty levels that are spread over fewer than ten atoms.", "run_times": ["r²SCAN and HSE06 on the channel's crystal (8 atoms): 8 s on 16 vCPUs (Intel Xeon).", "melt, quench and vibrations of the glass with PET-MAD, 6 runs (111 atoms): 951 to 2,157 s each on 4 vCPUs (AMD EPYC, Intel Xeon).", "r²SCAN relaxation of the glass in the DFT code, 6 runs (111 atoms): 108 to 285 s each on 16 vCPUs (AMD EPYC).", "levels of the glass in the DFT code, once with HSE06 and twice with dielectric-dependent PBE0, 6 runs (111 atoms): 272 to 908 s each on 16 vCPUs (AMD EPYC, Intel Xeon).", "melt and quench of the insulator on the channel with PET-MAD, 10 runs (282 atoms): 1,135 to 5,177 s each on 16 vCPUs (AMD EPYC).", "r²SCAN relaxation of the stack in the DFT code, 10 runs (378 atoms): 194 to 346 s each on 16 vCPUs (AMD EPYC, Intel Xeon)."]}